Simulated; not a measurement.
{"formula": "K4Mg3MnF12", "space_group": "Im-3m", "property": "band gap and magnetic moments under pressure", "method": {"name": "r²SCAN+U (U = 1.7 eV on Mn), from cells of slightly less and more volume with the shape and atoms relaxed, at 0 K", "program": "dft", "known_error": "In our tests of r²SCAN on nine mostly stiff crystals without moments, the gap's dE/d ln V was on average 1.0 eV from the measured one and its dE/dP 7 meV per GPa, though a soft crystal's error per GPa can be many times that, and those tests say nothing of a magnet's slopes."}, "notes": ["The remaining notes are on the crystal's structure and ground state.", "In our tests on five chlorides and bromides, the gap in r²SCAN with a U was up to 1.5 eV too narrow. We have tested no fluoride, whose gap may be several eV too narrow.", "r²SCAN+U can choose the wrong magnetic order, or give one to a crystal that really has none."], "caution": "Some of these results are doubtful; see the notes after them.", "values": {"gap_slope_with_pressure_meV_per_GPa": 6.5, "gap_slope_with_log_volume_eV": -0.49, "least_direct_gap_slope_with_log_volume_eV": null, "log_moment_slope_with_log_volume": 0.0, "hydrostatic_bulk_modulus_GPa": 76.1}, "structure": {"cell": {"a": 8.07}, "sites": [["K", "8c", 0.25, 0.25, 0.25], ["Mg", "6b", 0, 0.5, 0.5], ["Mn", "2a", 0, 0, 0], ["F", "12d", 0.25, 0, 0.5], ["F", "12e", 0.2585, 0, 0]], "relaxed_in": "r²SCAN+U (U = 1.7 eV on Mn)", "starting_structure": "a calculated one from the Alexandria database"}, "ground_state": {"method": "r²SCAN+U", "program": "dft", "energy_above_hull_meV_per_atom": 3, "band_gap_eV": 4.92, "magnetic_order": "ferromagnetic", "kind_of_order_is_decided_in_this_method": false}, "notes_on_the_results": {"notes": ["With 2% less and more volume (steps of 0.02 in ln V), and the shape and atoms relaxed, in the same magnetic order, the pressure changes by +1.59 and −1.45 GPa, which is a bulk modulus of 76.1 GPa.", "The r²SCAN+U gap changes by +12 meV when squeezed and by −8 meV when stretched, so dE/d ln V is −0.49 eV and dE/dP is 6.5 meV per GPa.", "The least direct gap is given no slope, since the cell folds the bands of a smaller one.", "The integral of the spin density's size, which is 0.25 μB per atom, changes by 0.00% when squeezed and by −0.01% when stretched, so d ln m/d ln V is 0.00. The net moment doesn't change.", "A slope of under 1 eV in the volume is within the method's error, so even its sign is unsure.", "The remaining notes are on the crystal's structure and ground state.", "The magnetic order is undecided, since the lowest states are too close to rank with confidence.", "The gap depends on the order: in r²SCAN+U and on the same k-points, another state, with opposed spins and no net moment, has a gap that is 0.13 eV wider."]}, "run_times": {"this_property": ["r²SCAN+U relaxation in a fixed cell, 3 runs (20 atoms, 6×6×6 k-mesh, spin-polarised): from 11 s (1 step) to 14 s (3 steps) on 16 vCPUs (Intel Xeon), summing to 36 s.", "r²SCAN+U single point with band energies, 3 runs (20 atoms, 6×6×6 k-mesh, spin-polarised): from 10 s (bands at 8 k-points) to 14 s (bands at 22 k-points) on 16 vCPUs (Intel Xeon), summing to 36 s.", "Together these used 19 vCPU-minutes."]}}